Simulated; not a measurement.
{"formula": "Zr2Ni", "space_group": "I4/mcm", "property": "a calculation that gave no result", "of": "relaxed structure and ground state", "method": {"name": "OFR2", "program": "VASP 6.6.1", "in_general": "The crystal is relaxed with density functional theory in VASP, a plane-wave PAW code, using OFR2, a meta-GGA functional that takes the density's Laplacian in place of the orbitals' kinetic energy, with spin. DFT starts from a learned potential's guess (PET-MAD or PET-OMat) where that lies near the starting structure, and from the starting structure too where the guess goes far. A few collinear magnetic orders are tried wherever a moment survives, and the relaxation keeps the starting symmetry unless such an order lowers it. All this is at 0 K, for perfectly ordered crystals, without zero-point energy, spin–orbit coupling, a Hubbard U or long-range dispersion forces. VASP gives the energies, forces and stresses, and our own optimiser moves the atoms and the cell, with the stress corrected for the finite cutoff. In our tests 14 of 17 magnets with up to four atoms gave a result, for 4 to 38 core-hours each, and most larger ones hadn't after three hours on 16 CPUs. Its stress missed its energy's slope by enough to move the volumes of elemental H, Mn and Fe by 4 to 5%, and its forces on Zr were noisy by up to 0.08 eV/Å. Two elements that it doesn't take here converged in it to energies that seem too low by over 0.1 eV per atom, and a compound could do the same."}, "notes": ["Its times may leave out other runs that it had begun."], "structure": {"relaxed_in": null, "starting_structure": "a measured one from the Crystallography Open Database", "before_relaxation": {"space_group": "I4/mcm", "cell": {"a": 6.487, "c": 5.266}, "sites": [["Zr", "8h", 0.1641, 0.6641, 0], ["Ni", "4a", 0, 0, 0.25]]}}, "notes_on_the_results": {"notes": ["The electrons did not reach self-consistency."]}, "run_times": {"this_calculation": ["VASP, OFR2 single point, with its SCF unconverged, 2 runs (6 atoms, 45 k-points, spin-polarised, light settings): 39 to 55 min each on 4 vCPUs.", "VASP, check of an input that wasn't run, unfinished: 1 s on 4 vCPUs (Intel Xeon).", "Together these used 6.2 vCPU-hours."]}}